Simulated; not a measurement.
{"formula": "Cd3Te2S", "space_group": "P3m1", "property": "lattice thermal conductivity", "of": {"temperature_K": 300}, "method": {"name": "the phonons' Boltzmann equation with three-phonon, four-phonon and isotope scattering, and wave-like tunnelling between branches, on forces from r²SCAN+rVV10", "program": "The DFT code, phono3py 4.13 and FourPhonon 1.3, with our own scripts for the force constants", "known_error": "In our test of r²SCAN near 300 K on 44 crystals that are bonded in three dimensions, it lay typically 13% above single crystals' measured values and 50% above polycrystals', and one in ten was off by a factor of 2."}, "notes": ["Te and S are ordered here on sites with like surroundings, over which a real sample may mix them at random. The conductivity is the ordered model's. Scattering by disorder is left out, so the disordered alloy's may be several times lower, above all where it mixes unlike masses.", "The conductivity is a mean over directions, for the perfect lattice as it is at 0 K, whether or not that survives to this temperature.", "The force constants were fitted to the forces in 186 randomly displaced supercells, with Born charges found by perturbation theory with r²SCAN.", "The strongest bonds set the cubic forces' share, which says little of a loosely held atom.", "The carriers' medians are weighted by the heat that each mode carries, and that of the free path needn't be the product of the other two. These medians follow whichever modes still carry the heat, so more scattering can raise them.", "Branches are counted from the lowest at each wavevector.", "The phonons' mesh has 2,023 wavevectors, and a listed mode's share of the heat is that of all its equivalent wavevectors together. The modes nearest Γ also stand for the longer waves that the mesh misses, so their shares, and those of the lowest frequencies, depend on the mesh. The four-phonon rates are sampled at random, so the lifetime and share of a mode that is scattered mostly that way can be far off.", "Tunnelling between branches is in the conductivity, and is left out of the shares of the heat and of the medians.", "The grains' walls are taken to scatter every phonon. The values by axis within one grain have the bulk crystal's tunnelling.", "An element's sites are numbered in the order in which the structure lists them.", "Wavevectors q are in the reciprocal axes of the conventional cell.", "The values leave out spin–orbit coupling.", "The remaining notes are on the crystal's structure and ground state.", "The ground state's two gaps alone don't show whether spin–orbit coupling has inverted the bands.", "Without spin–orbit coupling, a narrow gap in r²SCAN+rVV10 of a compound of Sb, Te, Hg or Tl can be too wide as well as too narrow.", "With spin–orbit coupling a gap in r²SCAN+rVV10 is usually too narrow, unless the bands are inverted, so it needn't be nearer the real one than the gap without."], "values": {"conductivity_W_per_m_K": 3.1, "conductivity_by_axis_W_per_m_K": {"a": 3.2, "b": 3.2, "c": 2.8}, "isotopically_pure_conductivity_W_per_m_K": 3.1, "conductivity_in_100_nm_grains_W_per_m_K": 1.7, "conductivity_by_axis_within_one_100_nm_grain_W_per_m_K": {"a": 1.9, "b": 1.9, "c": 1.4}, "frequency_below_which_heat_is_carried_in_100_nm_grains_cm-1": {"50%": 33, "90%": 85}, "percent_of_heat_by_the_lowest_three_branches_in_100_nm_grains": 53, "lattice_thermal_diffusivity_mm2_per_s": 2.4, "isochoric_heat_capacity_MJ_per_m3_K": 1.28, "heat_carriers": {"median_free_path_nm": 72, "median_speed_km_per_s": 1.7, "median_lifetime_ps": 44, "percent_of_heat_capacity_that_carries_half_the_heat": 0.91}, "frequency_below_which_heat_is_carried_cm-1": {"50%": 24, "90%": 63}, "percent_of_heat_by_frequency_cm-1": {"0 to 10": 10, "10 to 20": 32, "20 to 30": 22, "30 to 40": 14, "40 to 50": 8, "50 to 60": 4, "60 to 70": 1, "70 to 80": 2, "80 to 90": 2, "over 90": 4}, "percent_of_heat_by_branch": {"1": 26, "2": 27, "3": 15, "4": 6, "5": 4, "6": 5, "7 to 18": 17}, "modes_that_carry_the_most_heat": [{"branch": 3, "at": "q = (1/17, 0, 0)", "equivalent_wavevectors": 6, "frequency_cm-1": 19, "speed_km_per_s": 3.6, "lifetime_ps": 89, "percent_of_heat": 4.9}, {"branch": 2, "at": "q = (1/17, 0, 0)", "equivalent_wavevectors": 6, "frequency_cm-1": 8, "speed_km_per_s": 1.7, "lifetime_ps": 330, "percent_of_heat": 3.8}, {"branch": 2, "at": "q = (0, 1/17, 1/7)", "equivalent_wavevectors": 6, "frequency_cm-1": 12, "speed_km_per_s": 2.4, "lifetime_ps": 170, "percent_of_heat": 3.6}, {"branch": 1, "at": "q = (1/17, 0, 0)", "equivalent_wavevectors": 6, "frequency_cm-1": 7, "speed_km_per_s": 1.6, "lifetime_ps": 250, "percent_of_heat": 2.8}, {"branch": 2, "at": "q = (1/17, 1/17, 1/7)", "equivalent_wavevectors": 12, "frequency_cm-1": 17, "speed_km_per_s": 2.0, "lifetime_ps": 110, "percent_of_heat": 2.6}, {"branch": 1, "at": "q = (1/17, 0, 1/7)", "equivalent_wavevectors": 6, "frequency_cm-1": 12, "speed_km_per_s": 1.7, "lifetime_ps": 250, "percent_of_heat": 2.5}, {"branch": 1, "at": "q = (1/17, 1/17, 1/7)", "equivalent_wavevectors": 12, "frequency_cm-1": 15, "speed_km_per_s": 1.9, "lifetime_ps": 120, "percent_of_heat": 2.3}, {"branch": 2, "at": "q = (1/17, 0, 1/7)", "equivalent_wavevectors": 6, "frequency_cm-1": 12, "speed_km_per_s": 1.7, "lifetime_ps": 200, "percent_of_heat": 2.0}], "heat_capacity_weighted_anharmonic_linewidth_percent_of_frequency": 3.0, "cubic_forces_at_classical_thermal_displacements_percent_of_harmonic": 24, "four_phonon_percent_of_heat_carrying_phonons_scattering": 33, "tunnelling_percent_of_conductivity": 3}, "structure": {"cell": {"a": 4.448, "c": 10.931}, "sites": [["Cd", "1a", 0, 0, 0], ["Cd", "1b", "1/3", "2/3", 0.356], ["Cd", "1c", "2/3", "1/3", 0.6456], ["Te", "1a", 0, 0, 0.7436], ["Te", "1b", "1/3", "2/3", 0.0978], ["S", "1c", "2/3", "1/3", 0.4141]], "relaxed_in": "r²SCAN+rVV10", "starting_structure": "a calculated one from the Alexandria database"}, "ground_state": {"method": "r²SCAN+rVV10", "program": "dft", "energy_above_hull_meV_per_atom": 45, "magnetic_order": "none"}, "notes_on_the_results": {"notes": ["The conductivity would be 65% higher without four-phonon scattering, and 1% lower in the relaxation-time approximation.", "Our own correction for the longest sound waves, which phono3py's mesh samples poorly, gives 11% of the conductivity.", "Tunnelling isn't calculated again for the mean values without four-phonon scattering, with one isotope of each element and in grains, but is held at 0.08 W/(m K).", "By the fitted force constants, the lowest optical mode at Γ is 23 cm⁻¹, moving the atoms mostly perpendicular to c, with 53% of its kinetic energy on Cd (31% on Cd1 and 19% on Cd3) and 46% on Te (29% on Te2 and 18% on Te1); and the lowest mode of the waves that double the cell, at A, is 18 cm⁻¹, moving the atoms mostly perpendicular to c, with 55% of its kinetic energy on Cd (36% on Cd3 and 14% on Cd2) and 42% on Te (38% on Te1). Under 40 cm⁻¹ the fit can be off by tens of cm⁻¹, and can hide a weak instability.", "A separate calculation of its harmonic spectrum, by frozen waves, found no imaginary mode at its own wavevectors."]}, "run_times": {"this_property": ["Drawing of randomly displaced supercells: 1 s on 4 vCPUs (AMD EPYC).", "r²SCAN+rVV10 single point, 179 runs: from 10 s (18 atoms, 16 k-points) to 1.9 min (24 atoms, 12 k-points) on 4 vCPUs, summing to 1.8 h.", "r²SCAN+rVV10 single point (30 atoms, 36 k-points): 4 s on one H100 GPU.", "r²SCAN+rVV10 single point, 10 runs: from 7 s (24 atoms, 12 k-points) to 20 s (30 atoms, 12 k-points) on 16 vCPUs, summing to 2.0 min.", "r²SCAN DFPT permittivity and Born charges with their ground state (6 atoms, 243 k-points, further k-points of its own for the field's response): 2.4 min on 4 vCPUs (Intel Xeon 6975P-C).", "phono3py and FourPhonon, phonon Boltzmann transport with three-phonon scattering and randomly sampled four-phonon processes, after a fit of force constants to given forces (6 atoms, 2,023 three-phonon q-points): 2.9 min on 16 vCPUs (AMD EPYC).", "Together these used 8.5 vCPU-hours and 4 s of an H100."]}}